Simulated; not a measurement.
{"formula": "BiSF", "space_group": "P6_3mc", "property": "elastic stiffness", "method": {"name": "r²SCAN, from the stresses under strains of about 1% with the atoms relaxed, at 0 K", "program": "dft", "known_error": "In our tests of r²SCAN on semiconductors and insulators without moments, the bulk modulus was typically 6% from the measured one (167 crystals), and the shear modulus 4%, mostly too high (57)."}, "notes": ["The constants are the independent ones, in Voigt's notation, with x along a and y in the plane of a and b.", "The first three moduli are a polycrystal's, as Hill's means of Reuss's and Voigt's bounds, and they give the sound speeds and the Debye temperature. The hydrostatic bulk modulus is a single crystal's, in the limit of zero pressure. The minimum conductivity is Cahill's estimate of what vibrations alone would carry in the same solid fully disordered, at high temperature, and isn't the crystal's.", "An elastically stable crystal can still have unstable vibrations.", "The values leave out spin–orbit coupling.", "The remaining notes are on the crystal's structure and ground state.", "Without spin–orbit coupling, the gap in r²SCAN of a compound of Pb, Bi or Po can be far wider than the real one, as it is in PbTe and Bi₂Te₃.", "With spin–orbit coupling a gap in r²SCAN is usually too narrow, so it needn't be nearer the real one than the gap without."], "caution": "Some of these results are doubtful; see the notes after them.", "structure": {"cell": {"a": 4.043, "c": 9.226}, "sites": [["Bi", "2b", "1/3", "2/3", 0], ["S", "2b", "1/3", "2/3", 0.3425], ["F", "2a", 0, 0, 0.0847]], "relaxed_in": "r²SCAN", "starting_structure": "a calculated one from the Open Quantum Materials Database"}, "values": {"bulk_modulus_GPa": 49.0, "shear_modulus_GPa": 17.3, "young_modulus_GPa": 46.5, "poisson_ratio": 0.34, "elastically_stable": true, "elastic_constants_GPa": {"C11": 108, "C12": 44.2, "C13": 38.5, "C33": 42.8, "C44": 11.0}, "density_g_per_cm3": 6.61, "hydrostatic_bulk_modulus_GPa": 42.4, "bulk_modulus_bounds_GPa": [42.4, 55.7], "shear_modulus_bounds_GPa": [14.7, 20.0], "universal_anisotropy_index": 2.1, "bulk_over_shear_modulus": 2.83, "young_moduli_along_x_y_z_GPa": [72.1, 72.1, 23.3], "linear_compressibilities_along_x_y_z_per_TPa": [1.21, 1.21, 21.2], "longitudinal_sound_speed_km_per_s": 3.3, "transverse_sound_speed_km_per_s": 1.62, "mean_sound_speed_km_per_s": 1.82, "debye_temperature_K": 194, "minimum_lattice_thermal_conductivity_W_per_m_K": 0.47}, "ground_state": {"method": "r²SCAN", "program": "dft", "energy_above_hull_meV_per_atom": 61, "magnetic_order": "none"}, "notes_on_the_results": {"notes": ["The crystal is so anisotropic that its polycrystal's shear modulus, and what follows from that, is only a rough guide."]}, "run_times": {"this_property": ["r²SCAN relaxation in a fixed cell for the elastic constants, 3 runs (6 atoms, 196 k-points): from 7 s (1 step) to 17 s (5 steps) on 4 vCPUs, summing to 39 s.", "r²SCAN relaxation in a fixed cell for the elastic constants, 2 runs (6 atoms, 196 k-points, 6 steps): 11 to 17 s each on 16 vCPUs (AMD EPYC).", "Together these used 10 vCPU-minutes."]}}